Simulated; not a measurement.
{"formula": "NaCoO2", "space_group": "R-3m", "property": "lattice thermal conductivity", "of": {"temperature_K": 300}, "method": {"name": "the phonons' Boltzmann equation with three-phonon, four-phonon and isotope scattering, and wave-like tunnelling between branches, on forces from r²SCAN+U", "program": "The DFT code, phono3py 4.13 and FourPhonon 1.3, with our own scripts for the force constants", "known_error": "In our test of r²SCAN near 300 K on 44 crystals that are bonded in three dimensions, it lay typically 13% above single crystals' measured values and 50% above polycrystals', and one in ten was off by a factor of 2."}, "notes": ["The crystal is taken as perfectly ordered, and any mixing of its elements on one kind of site, as in a solid solution, would usually lower the conductivity, and greatly if their masses differ widely.", "The conductivity is a mean over directions, for the perfect lattice as it is at 0 K, whether or not that survives to this temperature.", "The force constants were fitted to the forces in 108 randomly displaced supercells, with Born charges found by perturbation theory with r²SCAN+U.", "The strongest bonds set the cubic forces' share, which says little of a loosely held atom.", "The carriers' medians are weighted by the heat that each mode carries, and that of the free path needn't be the product of the other two. These medians follow whichever modes still carry the heat, so more scattering can raise them.", "The carriers' speed along a direction is only its part that way, and the figures that name no direction are of the mean.", "Branches are counted from the lowest at each wavevector.", "The phonons' mesh has 3,969 wavevectors, and a listed mode's share of the heat is that of all its equivalent wavevectors together. The modes nearest Γ also stand for the longer waves that the mesh misses, so their shares, and those of the lowest frequencies, depend on the mesh.", "The grains' walls are taken to scatter every phonon. The values by axis within one grain have the bulk crystal's tunnelling.", "Wavevectors q are in the reciprocal axes of the conventional cell.", "The remaining notes are on the crystal's structure and ground state.", "In a compound of low-spin Fe, Co or Ni without moments, the gap in r²SCAN+U can be too wide as well as too narrow."], "values": {"conductivity_W_per_m_K": 41, "conductivity_by_axis_W_per_m_K": {"a": 53, "b": 53, "c": 16}, "isotopically_pure_conductivity_W_per_m_K": 41, "conductivity_in_100_nm_grains_W_per_m_K": 27, "conductivity_by_axis_within_one_100_nm_grain_W_per_m_K": {"a": 36, "b": 36, "c": 8.8}, "frequency_below_which_heat_is_carried_in_100_nm_grains_cm-1": {"50%": 184, "90%": 352}, "percent_of_heat_by_the_lowest_three_branches_in_100_nm_grains": 71, "lattice_thermal_diffusivity_mm2_per_s": 13, "isochoric_heat_capacity_MJ_per_m3_K": 3.24, "heat_carriers": {"median_free_path_nm": 51, "median_speed_km_per_s": 4.3, "median_lifetime_ps": 10, "percent_of_heat_capacity_that_carries_half_the_heat": 4.4}, "heat_carriers_along_the_best_direction": {"median_speed_km_per_s": 3.5, "median_lifetime_ps": 9.3, "percent_of_heat_capacity_that_carries_half_the_heat": 3.0}, "heat_carriers_along_the_worst_direction": {"median_speed_km_per_s": 2.7, "median_lifetime_ps": 16, "percent_of_heat_capacity_that_carries_half_the_heat": 0.72}, "frequency_below_which_heat_is_carried_cm-1": {"50%": 162, "90%": 332}, "percent_of_heat_by_frequency_cm-1": {"0 to 50": 6, "50 to 100": 12, "100 to 150": 23, "150 to 200": 26, "200 to 250": 12, "250 to 300": 6, "300 to 350": 6, "350 to 400": 5, "over 400": 3}, "percent_of_heat_by_branch": {"1": 29, "2": 26, "3": 24, "4": 7, "5": 6, "6": 7, "7 to 12": 2}, "modes_that_carry_the_most_heat": [{"branch": 3, "at": "q = (1/21, 0, 0)", "equivalent_wavevectors": 6, "frequency_cm-1": 54, "speed_km_per_s": 8.5, "lifetime_ps": 38, "percent_of_heat": 2.0}, {"branch": 2, "at": "q = (1/21, 0, 1/3)", "equivalent_wavevectors": 6, "frequency_cm-1": 44, "speed_km_per_s": 4.8, "lifetime_ps": 96, "percent_of_heat": 1.5}, {"branch": 1, "at": "q = (0, 1/21, 1/3)", "equivalent_wavevectors": 6, "frequency_cm-1": 45, "speed_km_per_s": 4.8, "lifetime_ps": 84, "percent_of_heat": 1.4}, {"branch": 3, "at": "q = (0, 2/21, 1/3)", "equivalent_wavevectors": 6, "frequency_cm-1": 109, "speed_km_per_s": 7.7, "lifetime_ps": 38, "percent_of_heat": 1.2}, {"branch": 2, "at": "q = (1/21, 0, 0)", "equivalent_wavevectors": 6, "frequency_cm-1": 34, "speed_km_per_s": 5.3, "lifetime_ps": 52, "percent_of_heat": 1.1}, {"branch": 3, "at": "q = (0, 0, 1/3)", "equivalent_wavevectors": 2, "frequency_cm-1": 50, "speed_km_per_s": 6.8, "lifetime_ps": 69, "percent_of_heat": 1.0}, {"branch": 3, "at": "q = (1/21, 1/21, 0)", "equivalent_wavevectors": 6, "frequency_cm-1": 93, "speed_km_per_s": 8.3, "lifetime_ps": 25, "percent_of_heat": 1.0}, {"branch": 3, "at": "q = (2/21, 1/21, 0)", "equivalent_wavevectors": 12, "frequency_cm-1": 141, "speed_km_per_s": 8.0, "lifetime_ps": 15, "percent_of_heat": 0.9}], "heat_capacity_weighted_anharmonic_linewidth_percent_of_frequency": 0.79, "cubic_forces_at_classical_thermal_displacements_percent_of_harmonic": 14, "four_phonon_percent_of_heat_carrying_phonons_scattering": 9, "tunnelling_percent_of_conductivity": 0}, "measured": ["Measured: thermal conductivity 37 W/(m K) (in the basal plane, 300 K)."], "structure": {"cell": {"a": 2.88, "c": 15.543}, "sites": [["Na", "3a", 0, 0, 0], ["Co", "3b", 0, 0, 0.5], ["O", "6c", 0, 0, 0.2305]], "relaxed_in": "r²SCAN+U (U = 2.3 eV on Co)", "starting_structure": "a calculated one from the Materials Project"}, "ground_state": {"method": "r²SCAN+U", "program": "dft", "energy_above_hull_meV_per_atom": 0, "magnetic_order": "none"}, "notes_on_the_results": {"notes": ["The conductivity would be 12% higher without four-phonon scattering, and 6% lower in the relaxation-time approximation.", "Our own correction for the longest sound waves, which phono3py's mesh samples poorly, gives 4% of the conductivity.", "By the fitted force constants, the lowest optical mode at Γ is 207 cm⁻¹, moving the atoms mostly perpendicular to c, with 79% of its kinetic energy on Na and 18% on Co; and the lowest mode of the waves that double the cell, at q = (0, 0, 3/2), is 96 cm⁻¹, moving the atoms mostly perpendicular to c, with 69% of its kinetic energy on Co and 31% on O.", "A separate calculation of its harmonic spectrum, by frozen waves, found no imaginary mode at its own wavevectors."]}, "run_times": {"this_property": ["Drawing of randomly displaced supercells: 1 s on 4 vCPUs (AMD EPYC).", "r²SCAN+U single point, 112 runs: from 7 s (16 atoms, 18 k-points) to 24 s (32 atoms, 24 k-points) on 4 vCPUs (AMD EPYC), summing to 25 min.", "r²SCAN+U DFPT permittivity and Born charges with their ground state (4 atoms, 400 k-points): 36 s on 4 vCPUs (AMD EPYC).", "phono3py and FourPhonon, phonon Boltzmann transport with three-phonon scattering and randomly sampled four-phonon processes, after a fit of force constants to given forces (4 atoms, 3,969 three-phonon q-points): 2.9 min on 16 vCPUs (AMD EPYC).", "Together these used 2.5 vCPU-hours."]}}